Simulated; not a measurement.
{"formula": "Hf4Ni3Cu", "space_group": "Pmm2", "property": "relaxed structure and formation energy", "method": {"name": "r²SCAN", "program": "dft", "known_error": "On alloys and other crystals with few anions or none in our tests, it missed measured formation enthalpies by 0.05 eV per atom and volumes by 1.5% on average. Its competing phases and elements may have used any of our builds. Put on one zero, their energies agreed within 0.13 meV per atom in nine of ten, but about one magnetic run in fifty ended in another state."}, "notes": ["A learned potential took the relaxation's first steps, and DFT finished it. No distortion of lower symmetry was looked for, except any that an order of spins or orbitals brings, so the crystal may be unstable against one.", "The values with spin–orbit coupling rest on a further run, with no atom moved. All the others leave it out.", "The hull is built from a list of measured and predicted phases of these elements, in the same method. Most of those were relaxed by a learned potential and then loosely by DFT, which in a few left the potential's cell as it was.", "In our tests the cohesive energies of 22 transition metals missed by 0.4 eV per atom on average, and a compound carries its elements' errors in proportion.", "The states at the Fermi level are averaged over about 0.1 eV.", "A label such as Hf1 counts that element's sites, in the structure's order.", "The formation energy is relative to hcp Hf, ferromagnetic fcc Ni and fcc Cu.", "Our list of phases has no other structure of this formula, so none was compared."], "values": {"formation_energy_eV_per_atom": -0.401, "energy_above_hull_meV_per_atom": 19, "cohesive_energy_eV_per_atom": 5.81, "band_gap_eV": 0.0, "states_at_fermi_level_per_eV_per_atom": 0.61, "unenhanced_sommerfeld_coefficient_mJ_per_K2_per_mol_of_atoms": 1.43, "density_g_per_cm3": 12.19, "volume_Å3_per_atom": 16.24, "magnetic_order": "none", "formation_energy_with_spin_orbit_eV_per_atom": -0.409, "band_gap_with_spin_orbit_eV": 0.0, "states_at_fermi_level_with_spin_orbit_per_eV_per_atom": 0.6, "dimensions_of_bonding": 3, "is_polar": true, "nearest_neighbours_Å": {"Ni–Cu": 2.58, "Ni–Ni": 2.62, "Hf–Ni": 2.65, "Hf–Cu": 2.67}, "neighbours": {"Hf1": "4 Cu at 2.67 Å, 3 Ni (1 at 2.71 and 2 at 2.73 Å) and 8 Hf (2 at 3.23, 4 at 3.40 and 2 at 3.49 Å)", "Hf2": "5 Ni (1 at 2.67 and 4 at 2.68 Å), 2 Cu at 2.74 Å and 6 Hf (2 at 3.23 and 4 at 3.36 Å)", "Hf3": "7 Ni (4 at 2.66, 2 at 2.72 and 1 at 2.77 Å) and 8 Hf (2 at 3.23, 4 at 3.36 and 2 at 3.39 Å)", "Hf4": "6 Ni (4 at 2.65 and 2 at 2.70 Å), 1 Cu at 2.82 Å and 8 Hf (2 at 3.23, 2 at 3.39 and 4 at 3.40 Å)", "Ni1 and Ni2": "2 Ni at 2.62 Å and 7 Hf at 2.65 to 2.72 Å", "Ni3": "2 Cu at 2.58 Å and 7 Hf (4 at 2.68, 2 at 2.73 and 1 at 2.77 Å)", "Cu": "2 Ni at 2.58 Å and 7 Hf (4 at 2.67, 2 at 2.74 and 1 at 2.82 Å)"}, "shortest_distances_of_other_pairs_Å": {"Cu–Cu": 3.23}, "lowest_mixture_of_other_formulas": [{"formula": "HfNi", "space_group": "Cmcm", "share_of_atoms": 0.75, "formation_energy_eV_per_atom": -0.5, "structure_is_from": "the Materials Project"}, {"formula": "Hf7Cu10", "space_group": "Cmce", "share_of_atoms": 0.164, "formation_energy_eV_per_atom": -0.19, "structure_is_from": "the Materials Project"}, {"formula": "Hf2Cu", "space_group": "I4/mmm", "share_of_atoms": 0.086, "formation_energy_eV_per_atom": -0.153, "structure_is_from": "the Materials Project"}], "energy_above_that_mixture_meV_per_atom": 19}, "structure": {"cell": {"a": 3.226, "b": 4.08, "c": 9.868}, "sites": [["Hf", "1a", 0, 0, 0], ["Hf", "1b", 0, 0.5, 0.2875], ["Hf", "1c", 0.5, 0, 0.5038], ["Hf", "1d", 0.5, 0.5, 0.7776], ["Ni", "1a", 0, 0, 0.7255], ["Ni", "1b", 0, 0.5, 0.5585], ["Ni", "1c", 0.5, 0, 0.223], ["Cu", "1d", 0.5, 0.5, 0.0633]], "relaxed_in": "r²SCAN", "before_relaxation": {"source": "a calculated one from the Alexandria database", "space_group": "Pmm2", "cell": {"a": 3.245, "b": 4.121, "c": 9.884}, "sites": [["Hf", "1a", 0, 0, 0], ["Hf", "1b", 0, 0.5, 0.2901], ["Hf", "1c", 0.5, 0, 0.5054], ["Hf", "1d", 0.5, 0.5, 0.7803], ["Ni", "1a", 0, 0, 0.7265], ["Ni", "1b", 0, 0.5, 0.5605], ["Ni", "1c", 0.5, 0, 0.2258], ["Cu", "1d", 0.5, 0.5, 0.0653]]}}, "notes_on_the_results": {"notes": ["The relaxed crystal is itself among the listed phases, one from Alexandria.", "No lower state came from starting with parallel spins."]}, "run_times": {"relaxation_and_ground_state": ["The learned potential PET-OMat, first guess at the structure, which DFT may not use (8 atoms): 9 s on 4 vCPUs (AMD EPYC).", "r²SCAN single point, 5 runs (8 atoms): from 15 s (252 k-points, light settings) to 44 s (672 k-points) on 4 vCPUs (AMD EPYC), summing to 2.6 min.", "r²SCAN relaxation, 2 runs (8 atoms): 17 s (294 k-points, 5 steps) and 26 s (672 k-points, 4 steps) on 16 vCPUs (AMD EPYC).", "r²SCAN single point with band energies (8 atoms, 336 k-points, bands at 303 k-points): 26 s on 16 vCPUs (AMD EPYC).", "r²SCAN single point with density of states (8 atoms, 189 k-points, 1,512-point k-mesh for the density of states): 20 s on 16 vCPUs (AMD EPYC).", "r²SCAN+SOC single point with density of states (8 atoms, 189 k-points, 1,512-point k-mesh for the density of states): 72 s on 16 vCPUs (AMD EPYC).", "Together these used 54 vCPU-minutes."]}}